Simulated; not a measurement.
{"formula": "ScHfPdCu", "space_group": "F-43m", "property": "relaxed structure and formation energy", "method": {"name": "r²SCAN", "program": "dft", "known_error": "On alloys and other crystals with few anions or none in our tests, it missed measured formation enthalpies by 0.05 eV per atom and volumes by 1.5% on average. Its competing phases and elements may have used any of our builds. Put on one zero, their energies agreed within 0.13 meV per atom in nine of ten, but about one magnetic run in fifty ended in another state."}, "notes": ["A learned potential took the relaxation's first steps, and DFT finished it. No distortion of lower symmetry was looked for, except any that an order of spins or orbitals brings, so the crystal may be unstable against one.", "The values with spin–orbit coupling rest on a further run, with no atom moved. All the others leave it out.", "The hull is built from a list of measured and predicted phases of these elements, in the same method. Most of those were relaxed by a learned potential and then loosely by DFT, which in a few left the potential's cell as it was.", "In our tests the cohesive energies of 22 transition metals missed by 0.4 eV per atom on average, and a compound carries its elements' errors in proportion.", "The states at the Fermi level are averaged over about 0.1 eV.", "The formation energy is relative to hcp Sc (ferromagnetic in r²SCAN, unlike the real metal; the moments lower that metal by about 40 meV per Sc atom), hcp Hf, fcc Pd (ferromagnetic in r²SCAN, unlike the real metal; the moments lower that metal by about 10 meV per Pd atom) and fcc Cu.", "Our list of phases has no other structure of this formula, so none was compared."], "values": {"formation_energy_eV_per_atom": -0.45, "energy_above_hull_meV_per_atom": 92, "cohesive_energy_eV_per_atom": 5.05, "band_gap_eV": 0.0, "states_at_fermi_level_per_eV_per_atom": 0.68, "unenhanced_sommerfeld_coefficient_mJ_per_K2_per_mol_of_atoms": 1.61, "density_g_per_cm3": 9.34, "volume_Å3_per_atom": 17.48, "magnetic_order": "none", "formation_energy_with_spin_orbit_eV_per_atom": -0.453, "band_gap_with_spin_orbit_eV": 0.0, "states_at_fermi_level_with_spin_orbit_per_eV_per_atom": 0.67, "dimensions_of_bonding": 3, "is_polar": false, "nearest_neighbours_Å": {"Hf–Pd": 2.83, "Sc–Cu": 2.83, "Sc–Pd": 2.83}, "neighbours": {"Sc": "4 Pd at 2.83 Å, 4 Cu at 2.83 Å and 6 Hf at 3.27 Å", "Hf": "4 Pd at 2.83 Å, 4 Cu at 2.83 Å and 6 Sc at 3.27 Å", "Pd": "4 Sc at 2.83 Å, 4 Hf at 2.83 Å and 6 Cu at 3.27 Å", "Cu": "4 Sc at 2.83 Å, 4 Hf at 2.83 Å and 6 Pd at 3.27 Å"}, "lowest_mixture_of_other_formulas": [{"formula": "ScPd", "space_group": "Pm-3m", "share_of_atoms": 0.5, "formation_energy_eV_per_atom": -0.908, "structure_is_from": "the Materials Project"}, {"formula": "Hf7Cu10", "space_group": "Cmce", "share_of_atoms": 0.327, "formation_energy_eV_per_atom": -0.19, "structure_is_from": "the Materials Project"}, {"formula": "Hf2Cu", "space_group": "I4/mmm", "share_of_atoms": 0.173, "formation_energy_eV_per_atom": -0.153, "structure_is_from": "the Materials Project"}], "energy_above_that_mixture_meV_per_atom": 92}, "structure": {"cell": {"a": 6.54}, "sites": [["Sc", "4a", 0, 0, 0], ["Hf", "4b", 0.5, 0.5, 0.5], ["Pd", "4c", 0.25, 0.25, 0.25], ["Cu", "4d", 0.75, 0.75, 0.75]], "relaxed_in": "r²SCAN", "before_relaxation": {"source": "a calculated one from the Open Quantum Materials Database", "space_group": "F-43m", "cell": {"a": 6.565}, "sites": [["Sc", "4a", 0, 0, 0], ["Hf", "4b", 0.5, 0.5, 0.5], ["Pd", "4c", 0.25, 0.25, 0.25], ["Cu", "4d", 0.75, 0.75, 0.75]]}}, "notes_on_the_results": {"notes": ["No lower state came from starting with parallel or opposed spins."]}, "run_times": {"relaxation_and_ground_state": ["The learned potential PET-MAD, first guess at the structure, which DFT may not use (4 atoms): 15 s on 4 vCPUs (Intel Xeon).", "r²SCAN single point, 7 runs: from 4 s (4 atoms, 8×8×8 k-mesh, light settings) to 20 s (8 atoms, 256 k-points, spin-polarised, light settings) on 4 vCPUs, summing to 70 s.", "r²SCAN relaxation, 2 runs (4 atoms, 4 steps): 11 s (8×8×8 k-mesh) and 19 s (15×15×15 k-mesh) on 4 vCPUs (Intel Xeon).", "r²SCAN single point with band energies (4 atoms, 9×9×9 k-mesh, bands at 108 k-points): 11 s on 4 vCPUs (Intel Xeon).", "r²SCAN single point with density of states (4 atoms, 2,000 k-points): 9 s on 4 vCPUs (AMD EPYC).", "r²SCAN+SOC single point with density of states (4 atoms, 2,000 k-points): 7 s on 16 vCPUs (AMD EPYC).", "Together these used 11 vCPU-minutes."]}}